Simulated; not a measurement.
{"formula": "FeNi5Al2", "space_group": "Pbam", "property": "magnetocrystalline anisotropy and orbital moments", "method": {"name": "r²SCAN with spin–orbit coupling, in the projected form, by second variation, summed by tetrahedra, without the spins' canting", "program": "dft", "known_error": "On 20 ferromagnetic metals in our tests, given their measured structures and orders, it had the measured easy direction for 16 and the anisotropy constant within a factor of two for 10, but another order can reverse its sign. r²SCAN has no unique form for spins that can tilt. On 60 random magnets with small cells, in the DFT code but with smearing, older PAW data and coarser k-meshes, the spin–orbit part in its multicollinear form, which we trust less, differed from the projected form's by a median of 21%, and had the other sign for 6."}, "notes": ["The anisotropy field is 2K/M, the magnetic hardness is √(K/μ₀M²), and the bound on the energy product is for a coercivity as large as that field.", "The anisotropy is for 0 K, and includes the dipolar energy. We haven't tested the orbital moments against measurements.", "An element's sites are numbered as they come in the structure.", "The remaining notes are on the crystal's structure and ground state.", "r²SCAN puts the magnetic metals Cr, Fe and Co too low in energy beside many of their compounds, so one that has been made can seem unstable, most of all where that element is among its competing phases.", "r²SCAN can give a metal moments that are too large, or that the real one lacks, and can choose the wrong order."], "structure": {"cell": {"a": 4.976, "b": 9.944, "c": 3.628}, "sites": [["Fe", "2a", 0, 0, 0], ["Ni", "2c", 0, 0.5, 0], ["Ni", "4g", 0.036, 0.2471, 0], ["Ni", "4h", 0.22, 0.8831, 0.5], ["Al", "4h", 0.2107, 0.6355, 0.5]], "relaxed_in": "r²SCAN", "starting_structure": "a calculated one from the Alexandria database"}, "values": {"anisotropy_constant_MJ_per_m3": 0.12, "anisotropy_energy_meV_per_magnetic_atom": 0.065, "easy_axis": "b", "hard_axis": "a", "direction_is_clear_of_the_k_point_error": true, "anisotropy_field_T": 0.56, "magnetic_hardness_parameter": 0.73, "bound_on_the_energy_product_kJ_per_m3": 55, "spin_magnetisation_T": 0.53, "orbital_moments_μB": {"spins along b": {"Fe": 0.054, "Ni1": 0.027, "Ni2": 0.011, "Ni3": 0.022}, "spins along c": {"Fe": 0.045, "Ni1": 0.016, "Ni2": 0.011, "Ni3": 0.02}}}, "ground_state": {"method": "r²SCAN", "program": "dft", "energy_above_hull_meV_per_atom": 17, "magnetic_order": "ferromagnetic"}, "notes_on_the_results": {"notes": ["Spin–orbit coupling is added to the collinear state by second variation. In r²SCAN the spin moments within atomic spheres are Fe 2.91, Ni1 0.37, Ni2 0.22, Ni3 0.39, Al −0.04 μB. The magnetic atoms are taken to be those of Fe.", "The easiest direction is b. Spins along c cost 0.065 meV per magnetic atom more, and along a, the hardest, 0.088. The barrier between the first two is K = 0.117 MJ/m³, to within about 0.014 from the k-points and how they are summed.", "In meV per magnetic atom, the energy along c less that along b is made of +0.081 from spin–orbit coupling in second variation with smearing, +0.004 from removing the smearing and −0.019 from the dipolar fields between the atoms (without a sample's shape). Half the change in each element's spin–orbit energy is Fe +0.044, Ni +0.032, Al +0.000. That splits what two elements cause together equally between them, and would add up to the first part if second order were exact.", "Orbital moments are means over a site's atoms, projected on orthogonalised (Löwdin) atomic orbitals, in second variation, and positive where parallel to the atom's spin.", "The dipolar part is summed over the spin density of the run without spin–orbit coupling. It leaves out each atom's field on itself, taking an atom to be all the points that lie nearest to it.", "In its projected form, r²SCAN sees the spin density only along the direction that is being tested, so a tilt of the spins away from that direction has no exchange field. Symmetry lets the spins cant when they lie along some of these directions. The projected form leaves out the energy of that canting, which can exceed the whole anisotropy, and reverse its sign.", "The finest k-mesh has 1,728 points. The directions' energies are summed on it by tetrahedra, which have no smearing but converge more slowly with the k-mesh. The density, the spin and orbital moments and the elements' shares have a Gaussian smearing of 0.1 eV. The PAW data and the cutoff, of 561 eV, are the defaults of the DFT code."]}, "run_times": {"this_property": ["r²SCAN single point (16 atoms, 216 k-points, spin-polarised): 29 s on 8 vCPUs (Intel Xeon).", "NumPy and SciPy, dipolar sum over the spin density: 7 s on 8 vCPUs (Intel Xeon).", "r²SCAN single point with force-theorem magnetic anisotropy, continued from the converged state (16 atoms, 216 k-points, 1,728-point k-mesh for the non-self-consistent bands, spin-polarised): 3.8 min on 8 vCPUs (Intel Xeon).", "Together these used 35 vCPU-minutes."]}}